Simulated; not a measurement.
{"formula": "Ta5WMn4", "space_group": "P4/mmm", "property": "optical response and colour of a metal", "method": {"name": "r²SCAN", "program": "dft", "known_error": "In our tests on 21 metals, its reflectance near 633 nm missed the measured one by 4 percentage points in the median, but by 19 to 28 in copper, TiN and AuAl₂, and in an earlier test by 38 in VN."}, "notes": ["The spectrum is that of independent particles, without local fields or spin–orbit coupling. The free electrons' damping isn't calculated, but taken as 0.1 eV. The transitions between bands are smeared by 0.1 eV, and their lifetimes, which would smooth peaks and dips, are left out.", "A reflectance is a flat surface's at normal incidence, and the colour is that of its mirror reflection in daylight. They and ε are means over polarisations. The film is free-standing and has that mean ε, and the sunlight is AM1.5G. The sphere is far smaller than the wavelength, and a value for a range is a mean over photon energy.", "The lowest plasmon is taken as the first energy at which ε₁ rises through zero with an ε₂ under 2, or under 5 if that zero is sharp. The strongest peak of energy loss can lie far higher. Over 8 eV ε₁ often grazes zero, so the plasmon can be many eV wide, and another zero could have counted. Its energy hasn't been tested against measurement."], "structure": {"cell": {"a": 3.081, "c": 15.508}, "sites": [["Ta", "1a", 0, 0, 0], ["Ta", "2g", 0, 0, 0.1952], ["Ta", "2g", 0, 0, 0.3912], ["W", "1d", 0.5, 0.5, 0.5], ["Mn", "2h", 0.5, 0.5, 0.0976], ["Mn", "2h", 0.5, 0.5, 0.2927]], "relaxed_in": "r²SCAN", "starting_structure": "a calculated one from the Alexandria database"}, "values": {"unscreened_plasma_energy_of_free_electrons_eV": 4.42, "least_unscreened_plasma_energy_over_polarisations_eV": 3.62, "polarisation_of_plasmon_and_onset": "across c", "lowest_plasmon_eV": 22.78, "interband_onset_eV": null, "reflectance_percent": {"450 nm": 58, "550 nm": 58, "633 nm": 58, "650 nm": 58}, "permittivity_at_633_nm": {"ε1": 12, "ε2": 34}, "interband_ε2": {"0.5 eV": 22, "0.75 eV": 25, "1 eV": 27, "1.25 eV": 26, "1.5 eV": 28, "2 eV": 34, "3 eV": 26, "5 eV": 17}, "colour_CIELAB": {"L*": 81, "a*": 0, "b*": 0, "C*": 0}, "sunlight_absorbed_by_an_opaque_piece_percent": 42, "daylight_through_a_10_nm_film_percent": 13, "width_of_hyperbolic_range_eV": 0.0, "absorption_of_a_small_sphere_in_water_um2_per_um3": {"400 to 700 nm": 8.0, "700 to 1350 nm": 3.4}, "mean_interband_ε2_from_800_to_2500_nm": 26}, "ground_state": {"method": "r²SCAN", "program": "dft", "energy_above_hull_meV_per_atom": 41, "magnetic_order": "none"}, "notes_on_the_results": {"notes": ["The free electrons' plasma energy is 4.42 eV (4.8 across c and 3.6 along c). The plasmon is given for light polarised across c, where the crystal conducts best. That polarisation's ε₁ first rises through zero at 0.77 eV, but with an ε₂ of 31 that is too damped to count as a plasmon. The lowest zero that is sharp, or has little loss, is the plasmon at 22.78 eV.", "Up to 8 eV, the mean ε₂ of the transitions between bands has local peaks of 34 at 1.9 eV and 18 at 4.8 eV. For light polarised across c, the ε₂ of the transitions between bands is already over 1 at 0.3 eV, the lowest energy that is looked at, so no onset is given. A clear window, in which it stays under 1 just above the plasmon, is looked for only where the plasmon lies under 5 eV.", "At 633 nm, depending on the polarisation, it reflects 57% across c and 60% along c, a contrast of 3 points.", "The absorption of a small sphere of it in water has no strong, clear peak between 0.5 and 5 eV, but rises to 32 μm² per μm³ by 5 eV. The sphere's plasmon needs ε₁ near −3.5 and a small ε₂.", "From 2.84 eV to 3.00 eV, ε₁ is negative for one polarisation and positive for another, and that is the widest of several such stretches. But to count as hyperbolic it has to be larger in size than ε₂ in both, and no such range is 0.05 eV wide. Within that stretch it comes nearest at 2.91 eV, where ε is −1.2 + 27i across c and 1.1 + 28i along c."]}, "run_times": {"this_property": ["r²SCAN single point with independent-particle optics (10 atoms, 392 k-points, 167 bands, k·p interpolation between the k-points): 2.2 min on 4 vCPUs (AMD EPYC)."]}}